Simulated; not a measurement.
{"formula": "CsTlWS4", "space_group": "P2_1/m", "property": "spin–orbit splittings at the band edges", "method": {"name": "r²SCAN with spin–orbit coupling", "program": "dft", "known_error": "In our tests on 11 semiconductors with no atom heavier than tellurium, r²SCAN's split-off energies were typically 5% under the measured ones (in Carrier and Wei, arXiv:cond-mat/0403409), while its gaps are usually too narrow, and its spin splittings have had only one test against measurement (Sakano et al., arXiv:1205.3005)."}, "notes": ["The bands, and so the gap, were made self-consistent with spin–orbit coupling, with no atom moved.", "The crystal has an inversion, which with time reversal keeps every level twofold, so no band's spins are split.", "Coordinates of k are in the reciprocal axes of the conventional cell.", "The remaining notes are on the crystal's structure and ground state.", "The gap in r²SCAN+rVV10 is typically 20 to 30% too narrow, by our tests."], "caution": "The crystal's structure or ground state is in some doubt; see the notes after the results.", "structure": {"cell": {"a": 6.467, "b": 6.989, "c": 10.123, "beta": 112.26}, "sites": [["Cs", "2e", 0.0974, 0.25, 0.385], ["Tl", "2e", 0.2934, 0.25, 1.005], ["W", "2e", 0.6671, 0.25, 0.7729], ["S", "2e", 0.818, 0.25, 0.0095], ["S", "2e", 0.9413, 0.25, 0.6955], ["S", "4f", 0.5375, 0.4946, 0.3027]], "relaxed_in": "r²SCAN+rVV10", "starting_structure": "a calculated one from the Alexandria database"}, "values": {"r²SCAN_gap_without_the_coupling_eV": 2.17, "r²SCAN_gap_with_the_coupling_eV": 2.15, "valence_top_at": "zone-boundary point k = (0.5, 0, 0)", "conduction_bottom_at": "zone-boundary point k = (0, 0, 0.5)", "valence_spin_splitting_meV": 0, "valence_spin_splitting_coefficient_α_eV_Å": 0, "conduction_spin_splitting_meV": 0, "conduction_spin_splitting_coefficient_α_eV_Å": 0}, "ground_state": {"method": "r²SCAN+rVV10", "program": "dft", "energy_above_hull_meV_per_atom": 0, "magnetic_order": "none"}, "notes_on_the_results": {"notes": ["Without the coupling, neither edge is a threefold level that lies clear of the other bands, so no split-off energy is given.", "The remaining notes are on the crystal's structure and ground state.", "The crystal's relaxation moved far from the starting structure."]}, "run_times": {"this_property": ["r²SCAN single point, 2 runs (14 atoms): 14 s (24 k-points) and 30 s (90 k-points) on 4 vCPUs (Intel Xeon).", "r²SCAN single point with band energies, 3 runs (14 atoms, 24 k-points): from 9 s to 14 s (both of those: bands at 40 k-points) on 16 vCPUs (Intel Xeon), summing to 37 s.", "r²SCAN+SOC single point with band energies (14 atoms, 24 k-points, with a search for the band edges over many further k-points): 14 s on 16 vCPUs (Intel Xeon).", "Together these used 17 vCPU-minutes."]}}